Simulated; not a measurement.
{"formula": "CeYC2Br2", "space_group": "Cm", "property": "band gap", "method": {"name": "HSE06, without phonons or spin–orbit coupling", "program": "dft", "known_error": "In our tests HSE06 left no gap in two magnets that are measured to have one of about 1 eV or more."}, "notes": ["The calculation keeps the crystal's symmetry, so it could miss a gap that needs orbitals or charges to order, or atoms to pair.", "The remaining notes are on the crystal's structure and ground state.", "r²SCAN leaves the 4f electron of trivalent Ce at the Fermi level, which can make an insulator a metal. A partly filled 4f shell has several states in r²SCAN, and a calculation can end in one that is up to 0.1 eV per atom above the lowest.", "Without a U, r²SCAN+rVV10 can turn an insulating oxide or halide with moments into a metal.", "r²SCAN+rVV10 can give a metal moments that are too large, or that the real one lacks, and can choose the wrong order."], "caution": "Some of these results are doubtful; see the notes after them.", "structure": {"cell": {"a": 7.148, "b": 3.834, "c": 9.932, "beta": 94.25}, "sites": [["Ce", "2a", 0, 0, 0], ["Y", "2a", 0.2915, 0, 0.2982], ["C", "2a", 0.5721, 0, 0.1926], ["C", "2a", 0.7221, 0, 0.1212], ["Br", "2a", 0.313, 0, 0.8016], ["Br", "2a", 0.9676, 0, 0.4845]], "relaxed_in": "r²SCAN+rVV10", "starting_structure": "a calculated one from the Open Quantum Materials Database"}, "values": {"band_gap_eV": 0.0, "sizes_of_the_largest_moments_within_atomic_spheres_μB": {"Ce": 0.94}}, "ground_state": {"method": "r²SCAN+rVV10", "program": "dft", "energy_above_hull_meV_per_atom": 14, "band_gap_eV": 0.0, "magnetic_order": "ferromagnetic", "kind_of_order_is_decided_in_this_method": false}, "notes_on_the_results": {"notes": ["Neither spin has a gap at the Fermi level in HSE06.", "HSE06's state is the lower of two that were found with the d or f orbitals filled differently, by 2 meV per atom.", "The remaining notes are on the crystal's structure and ground state.", "The crystal's relaxation moved far from the starting structure.", "The magnetic order is undecided, since the lowest states are too close to rank with confidence."]}, "run_times": {"this_property": ["HSE06 single point with band energies, 2 runs (6 atoms, 144 k-points, bands at 9 k-points, spin-polarised): 14 to 31 min each on 16 vCPUs (Intel Xeon).", "PBEsol+U single point, 2 runs (6 atoms, 24 k-points, spin-polarised): 18 to 59 s each on 4 vCPUs (Intel Xeon).", "PBEsol+U search for the lowest filling of the orbitals (6 atoms, 24 k-points, spin-polarised, light settings): 25 s on 4 vCPUs (Intel Xeon).", "Together these used 12 vCPU-hours."]}}